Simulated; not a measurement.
{"formula": "TlCoSbCl6", "space_group": "P312", "property": "orbital make-up of the electronic states", "method": {"name": "r²SCAN+U+rVV10 (U = 2.3 eV on Co), with Löwdin's projections of the states", "program": "our DFT code", "known_error": "In our tests on eleven compounds of Cr to Ni, VASP's U, which acts on other orbitals than our DFT code's, gave the d states 1 to 9 points more of the valence edge, in one made the lowest empty state another band's, and moved the d states' centre up by up to 0.4 eV and the anion's p down by up to 0.6 in the five where those were compared, while another choice of orbitals often changes a share by 10 to 60% of itself."}, "notes": ["Our DFT code projects the states on free atoms' orbitals, made orthogonal by Löwdin's method, and our own script averages over energy, so counts and shares are approximate.", "A shell's centre is the mean energy of the middle 80% of its filled states, over all its element's atoms, and its marks are the means around their 10% and 90% points. Its count includes its share of the bonds, so a formally empty shell has one too.", "Energies are from the valence-band top, and states are counted down to −12 eV, or −17 for Tl 6s, Tl 6p, Sb 5s, Sb 5p and Cl 3p. A shell may have gaps between its marks, so its centre is a mean and needn't be a level. Weight in a distant band can pull a mark far out, and the centre too.", "The U lowers the filled states of the shell that it acts on and raises the empty ones, so these figures depend on its size.", "The shares of the highest filled and the lowest empty state are means over any states that are degenerate with them. Those within 0.3 eV can differ, since a flatter band nearby can outweigh that state.", "The rest of the states lies in shells that aren't named, such as most elements' outer s, or in no orbital, as between the atoms. Most metals' empty p shells aren't projected on, so their neighbours' counts and shares take in part of that weight.", "These states are calculated without spin–orbit coupling, which would split Sb 5p and Tl 6p.", "The remaining notes are on the crystal's structure and ground state.", "In our tests on five chlorides and bromides, the gap in r²SCAN with a U was up to 1.5 eV too narrow.", "r²SCAN+U+rVV10 can choose the wrong magnetic order, or give one to a crystal that really has none."], "caution": "The crystal's structure or ground state is in some doubt; see the notes after the results.", "values": {"filled_shells": {"Tl 6s": {"electrons_per_atom": 2.0, "centre_eV": -3.3, "lower_mark_eV": -5.2, "upper_mark_eV": -0.8}, "Tl 6p": {"electrons_per_atom": 0.7, "centre_eV": null, "lower_mark_eV": null, "upper_mark_eV": -1.6}, "Co 3d": {"electrons_per_atom": 7.2, "centre_eV": -3.69, "lower_mark_eV": -5.5, "upper_mark_eV": -1.3}, "Sb 5s": {"electrons_per_atom": 2.0, "centre_eV": -7.22, "lower_mark_eV": -11.9, "upper_mark_eV": -0.2}, "Sb 5p": {"electrons_per_atom": 1.9, "centre_eV": null, "lower_mark_eV": null, "upper_mark_eV": -3.0}, "Cl 3p": {"electrons_per_atom": 5.5, "centre_eV": -2.67, "lower_mark_eV": -4.7, "upper_mark_eV": -1.2}}, "shares_within_0.3_eV_of_the_valence_band_top_percent": {"Cl 3p": 69, "Sb 5s": 20, "Co 3d": 5, "Tl 6s": 4, "Tl 6p": 1, "the rest": 1}, "shares_within_0.3_eV_of_the_conduction_band_bottom_percent": {"Co 3d": 93, "Cl 3p": 3, "Sb 5p": 1, "the rest": 2}, "shares_of_the_highest_filled_state_percent": {"Cl 3p": 67, "Sb 5s": 19, "Tl 6s": 12, "Co 3d": 1, "the rest": 1}, "shares_of_the_lowest_empty_state_percent": {"Co 3d": 94, "Cl 3p": 2, "Sb 5p": 1, "Tl 6p": 1, "the rest": 2}, "other_spins_edge_below_the_valence_band_top_eV": 0.1, "other_spins_edge_above_the_conduction_band_bottom_eV": 0.91, "top_and_bottom_have_opposite_spins": true}, "structure": {"cell": {"a": 6.645, "c": 6.861}, "sites": [["Tl", "1a", 0, 0, 0], ["Co", "1d", "1/3", "2/3", 0.5], ["Sb", "1f", "2/3", "1/3", 0.5], ["Cl", "6l", 0.0227, 0.3772, 0.7099]], "relaxed_in": "r²SCAN+U+rVV10 (U = 2.3 eV on Co)", "starting_structure": "a calculated one from the Alexandria database"}, "ground_state": {"method": "r²SCAN+U+rVV10", "program": "our DFT code", "energy_above_hull_meV_per_atom": 60, "magnetic_order": "ferromagnetic", "kind_of_order_is_decided_in_this_method": false}, "notes_on_the_results": {"notes": ["Part of Tl 6p lies far down, among the s bands, which pull its lower mark down to −15.2 eV, and can pull its centre too, which comes out at −5.82 eV, so neither is given as a value.", "Part of Sb 5p lies far down, among the s bands, which pull its lower mark down to −15.0 eV, and can pull its centre too, which comes out at −5.49 eV, so neither is given as a value.", "The remaining notes are on the crystal's structure and ground state.", "The magnetic order is undecided, since the lowest states are too close to rank with confidence.", "The gap depends on the order: in r²SCAN+U+rVV10 and on the same k-points, another state, with opposed spins and no net moment, has a gap that is 0.06 eV wider.", "The electrons with a U may settle in several states, and this is the lowest that a search found in this cell."]}, "run_times": {"this_property": ["Our DFT code, r²SCAN+U+rVV10 single point with density of states (9 atoms, 100 k-points, 800-point k-mesh for the density of states, spin-polarised): 37 s on 16 vCPUs (Intel Xeon)."]}}